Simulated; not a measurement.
{"formula": "Ag5Br4Cl2", "space_group": "C2/m", "property": "optical response and colour of a metal", "method": {"name": "r²SCAN+rVV10", "program": "dft", "known_error": "In our tests on 21 metals, its reflectance near 633 nm missed the measured one by 4 percentage points in the median, but by 19 to 28 in copper, TiN and AuAl₂, and in an earlier test by 38 in VN."}, "notes": ["The spectrum is that of independent particles, without local fields or spin–orbit coupling. The free electrons' damping isn't calculated, but taken as 0.1 eV. The transitions between bands are smeared by 0.1 eV, and their lifetimes, which would smooth peaks and dips, are left out.", "A reflectance is a flat surface's at normal incidence, and the colour is that of its mirror reflection in daylight. They and ε are means over polarisations. The film is free-standing and has that mean ε, and the sunlight is AM1.5G. The sphere is far smaller than the wavelength, and a value for a range is a mean over photon energy. The dip is the lowest clear local minimum from 390 to 750 nm, and its place is only rough.", "r²SCAN+rVV10 puts the filled d bands of Ag too high, so any transitions from them begin too low, in a true metal by some tenths of an eV. Local fields would change ε most for light polarised perpendicular to its layers.", "The lowest plasmon is taken as the first energy at which ε₁ rises through zero with an ε₂ under 2, or under 5 if that zero is sharp. The strongest peak of energy loss can lie far higher."], "caution": "The crystal's structure or ground state is in some doubt; see the notes after the results.", "structure": {"cell": {"a": 7.201, "b": 3.965, "c": 19.322, "beta": 88.59}, "sites": [["Ag", "2a", 0, 0, 0], ["Ag", "4i", 0.1655, 0, 0.6392], ["Ag", "4i", 0.2972, 0, 0.1563], ["Br", "4i", 0.0478, 0, 0.7684], ["Br", "4i", 0.169, 0, 0.4233], ["Cl", "4i", 0.3435, 0, 0.9256]], "relaxed_in": "r²SCAN+rVV10", "starting_structure": "a calculated one from the Alexandria database"}, "values": {"unscreened_plasma_energy_of_free_electrons_eV": 1.28, "least_unscreened_plasma_energy_over_polarisations_eV": 0.68, "polarisation_of_plasmon_and_onset": "in the direction in which the crystal conducts best", "lowest_plasmon_eV": 1.48, "interband_onset_eV": null, "width_of_clear_window_above_plasmon_eV": 0.0, "reflectance_percent": {"450 nm": 12, "550 nm": 10, "633 nm": 9, "650 nm": 8}, "permittivity_at_633_nm": {"ε1": 3.3, "ε2": 0.3}, "dip_in_reflectance": {"wavelength_nm": 710, "reflectance_percent": 7}, "interband_ε2": {"0.5 eV": 9.8, "0.75 eV": 2.9, "1 eV": 2.4, "1.25 eV": 1.6, "1.5 eV": 0.68, "2 eV": 0.27, "3 eV": 0.39, "5 eV": 2.9}, "colour_CIELAB": {"L*": 38, "a*": -2, "b*": -5, "C*": 6}, "sunlight_absorbed_by_an_opaque_piece_percent": 83, "daylight_through_a_10_nm_film_percent": 94, "width_of_hyperbolic_range_eV": 0.01, "absorption_of_a_small_sphere_in_water_um2_per_um3": {"400 to 700 nm": 1.8, "700 to 1350 nm": 7.6}, "mean_interband_ε2_from_800_to_2500_nm": 2.8}, "ground_state": {"method": "r²SCAN+rVV10", "program": "dft", "energy_above_hull_meV_per_atom": 52, "magnetic_order": "none"}, "notes_on_the_results": {"notes": ["The free electrons' plasma energy is 1.28 eV (1.8 along b, 1.1 at 7° from a and 0.7 nearly perpendicular to the ab plane). The plasmon is given for light polarised in the direction in which the crystal conducts best. With the transitions between bands, the lowest plasmon lies at 1.48 eV, where that polarisation's ε₁ rises through zero and ε₂, with the free electrons' part, is 1.7.", "For light polarised in the direction in which the crystal conducts best, the ε₂ of the transitions between bands is already over 1 at 0.3 eV, the lowest energy that is looked at, so no onset is given. But it falls under 1 higher up. Counting only energies below 5 eV, it stays there longest from 1.65 eV, and that stretch ends at 3.92 eV. It is over 1 at the plasmon, so no clear window, in which it would stay under 1, opens there.", "At 633 nm, depending on the polarisation, the reflectance runs from 4 to 12%, a contrast of 7 points by the unrounded values.", "Between 0.5 and 5 eV, a small sphere of it in water absorbs with its most prominent peak at 0.80 eV, where its cross-section for each volume is 38 μm² per μm³ and ε is −3.6 + 0.96i for the polarisation that absorbs most. The sphere's plasmon needs ε₁ near −3.5 and a small ε₂.", "From 0.83 eV to 1.48 eV, ε₁ is negative for one polarisation and positive for another. But to count as hyperbolic it has to be larger in size than ε₂ in both, and no such range is 0.05 eV wide. Within that stretch it comes nearest at 0.94 eV, where ε is −0.78 + 0.58i at 12° from c and 1.2 + 1.1i at 13° from a.", "The remaining notes are on the crystal's structure and ground state.", "The crystal's relaxation moved far from the starting structure.", "By the formula's charges, there are holes on its Ag or its anions, which r²SCAN+rVV10 may spread too far. So the real crystal may have moments or a gap, as most other salts with such holes do in our calculations."]}, "run_times": {"this_property": ["r²SCAN+rVV10 single point with independent-particle optics (11 atoms, 288 k-points, 144-point k-mesh for the optics, 146 bands, k·p interpolation between the k-points): 62 s on 16 vCPUs (Intel Xeon)."]}}